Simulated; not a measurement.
{"formula": "PbBi2Po4", "space_group": "R-3m", "property": "relaxed structure and formation energy", "method": {"name": "r²SCAN+rVV10", "program": "dft", "known_error": "On layered crystals in our tests, it missed measured formation enthalpies by 0.08 eV per atom and volumes by 1.9% on average."}, "notes": ["A learned potential took the relaxation's first steps, and DFT finished it. No distortion of lower symmetry was looked for, except any that an order of spins or orbitals brings, so the crystal may be unstable against one.", "The hull is built from a list of measured and predicted phases of these elements, in the same method. Most of those were relaxed by a learned potential and then loosely by DFT, which in a few left the potential's cell as it was.", "Without spin–orbit coupling, which lowers free atoms of Tl, Pb, Bi and Po, the cohesive energy is too high.", "The density takes Po's mass number as 209.", "A label such as Po1 counts that element's sites, in the structure's order.", "Nearly all the compounds of Po from which the hull is built are copies of like elements' compounds, so a missing competing phase is likelier than usual.", "Polonium has no stable isotope, so this crystal is radioactive.", "Without spin–orbit coupling, the gap in r²SCAN+rVV10 of a compound of Pb, Bi or Po can be far wider than the real one, as it is in PbTe and Bi₂Te₃.", "With spin–orbit coupling a gap in r²SCAN+rVV10 is usually too narrow, so it needn't be nearer the real one than the gap without."], "caution": "Some of these results are doubtful; see the notes after them.", "structure": {"cell": {"a": 4.545, "c": 42.817}, "sites": [["Pb", "3a", 0, 0, 0], ["Bi", "6c", 0, 0, 0.4276], ["Po", "6c", 0, 0, 0.1353], ["Po", "6c", 0, 0, 0.2871]], "relaxed_in": "r²SCAN+rVV10", "before_relaxation": {"source": "a guess, made by putting other elements into another crystal's structure, with its cell estimated from like compounds, by learned potentials and a fit to DFT's volumes", "space_group": "R-3m", "cell": {"a": 4.534, "c": 44.07}, "sites": [["Pb", "3a", 0, 0, 0], ["Bi", "6c", 0, 0, 0.4286], ["Po", "6c", 0, 0, 0.1362], ["Po", "6c", 0, 0, 0.2873]]}}, "values": {"formation_energy_eV_per_atom": -0.215, "energy_above_hull_meV_per_atom": 0, "cohesive_energy_eV_per_atom": 2.78, "band_gap_eV": 0.19, "gap_is_direct": true, "least_direct_gap_eV": 0.19, "density_g_per_cm3": 9.5, "volume_Å3_per_atom": 36.48, "magnetic_order": "none", "formation_energy_with_spin_orbit_eV_per_atom": -0.119, "band_gap_with_spin_orbit_eV": 0.0, "states_at_fermi_level_with_spin_orbit_per_eV_per_atom": null, "dimensions_of_bonding": 2, "is_polar": false, "nearest_neighbours_Å": {"Bi–Po": 3.16, "Pb–Po": 3.29}, "neighbours": {"Pb": "6 Po at 3.29 Å [octahedron]", "Bi": "6 Po (3 at 3.16 and 3 at 3.33 Å) [octahedron, angles 86 to 92°]", "Po1": "3 Bi at 3.16 Å", "Po2": "3 Pb at 3.29 Å and 3 Bi at 3.33 Å"}, "shortest_distances_of_other_pairs_Å": {"Po–Po": 3.76}, "lowest_mixture_of_other_formulas": [{"formula": "Bi2Po3", "space_group": "R-3m", "share_of_atoms": 0.714, "formation_energy_eV_per_atom": -0.162, "structure_is_by_analogy": true}, {"formula": "PbPo", "space_group": "Fm-3m", "share_of_atoms": 0.286, "formation_energy_eV_per_atom": -0.334}], "energy_above_that_mixture_meV_per_atom": -4}, "notes_on_the_results": {"notes": ["The values with spin–orbit coupling rest on a further run, with no atom moved. All the others leave it out. In our tests on four compounds of Pb, formation energies lay 0.12 eV per atom below measured enthalpies on average without the coupling, and 0.03 below with it. Its states at the Fermi level have no value with spin–orbit coupling, since the mesh of k-points doesn't resolve so few.", "With a gap as narrow as this crystal's, r²SCAN+rVV10 can put the wrong valley lowest, as it does in Ge.", "The strongest bonds, judged by their lengths, form layers, and the shortest contact between those is Po–Po at 3.76 Å.", "The formation energy is relative to fcc Pb, rhombohedral Bi and simple cubic Po.", "Another structure of this formula, one built by analogy with a form of PbBi₂Te₄, in space group R3m, lies 17 meV per atom above the crystal.", "The relaxed crystal is itself among the listed phases, one built by analogy with a form of PbBi₂Te₄.", "No moments survive from a start with parallel spins.", "The band gap is direct, at the zone-boundary point k = (0, 0, 1.5). Here k is in the reciprocal axes of the conventional cell.", "With spin–orbit coupling it has no gap, as the valence and conduction bands overlap by at least 0.25 eV."]}, "run_times": {"relaxation_and_ground_state": ["The learned potential PET-MAD, first guess at the structure, which DFT may not use (7 atoms): 18 s on 4 vCPUs (AMD EPYC).", "r²SCAN+rVV10 single point, 2 runs (7 atoms): 17 s (64 k-points) and 66 s (49 k-points, spin-polarised) on 4 vCPUs (Intel Xeon).", "r²SCAN+rVV10 relaxation (7 atoms, 100 k-points, 14 steps): 3.5 min on 4 vCPUs (Intel Xeon).", "r²SCAN+rVV10 relaxation (7 atoms, 169 k-points, 13 steps): 2.1 min on 16 vCPUs (Intel Xeon).", "r²SCAN+rVV10 single point with band energies, 3 runs (7 atoms, 98 k-points): from 25 s (bands at 3 k-points) to 30 s (bands at 61 k-points) on 4 vCPUs (Intel Xeon), summing to 84 s.", "r²SCAN+rVV10+SOC single point with band energies (7 atoms, 64 k-points, bands at 8 k-points): 57 s on 16 vCPUs (Intel Xeon).", "r²SCAN+rVV10+SOC single point with density of states (7 atoms, 100 k-points, 800-point k-mesh for the density of states): 2.1 min on 16 vCPUs (Intel Xeon).", "Together these used 1.8 vCPU-hours."]}}